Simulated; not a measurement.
{"formula": "EuCu2Si2", "space_group": "I4/mmm", "property": "Bader charges", "method": {"name": "r²SCAN, with Bader's analysis of the density", "program": "our DFT code", "known_error": "In our tests on over 100 crystals, our DFT code's and VASP's mean charges of an element differed by 0.01 e in the median, and by about 0.3 e at most, in perchlorates, where our DFT code's match a calculation with all the electrons."}, "notes": ["A Bader charge is not an oxidation state: in a salt it's usually smaller, and in an alloy it also counts how the atoms share the space.", "Our own script averages the atoms' charges, and gives any maximum of the density on a bond between two like atoms of a non-metal or metalloid to those atoms.", "Electrons between the atoms, as in an electride, count as an atom's unless the density has a maximum there.", "The remaining notes are on the crystal's structure and ground state.", "r²SCAN puts Eu's filled 4f levels too high, which narrows the gap of a compound of divalent Eu or closes it, and its volume can be 5% too small. It also binds trivalent Eu too weakly, by about 0.6 eV for each Eu atom beyond its usual error, in our test against measurement.", "r²SCAN can choose the wrong magnetic order in a metal."], "structure": {"cell": {"a": 4.083, "c": 9.853}, "sites": [["Eu", "2a", 0, 0, 0], ["Cu", "4d", 0, 0.5, 0.25], ["Si", "4e", 0, 0, 0.3782]], "relaxed_in": "r²SCAN", "starting_structure": "a calculated one from the Materials Project"}, "values": {"mean_charges_e": {"Eu": 1.36, "Cu": -0.27, "Si": -0.41}, "mean_basin_volumes_Å3": {"Eu": 17.8, "Cu": 14.3, "Si": 17.8}}, "ground_state": {"method": "r²SCAN", "program": "our DFT code", "energy_above_hull_meV_per_atom": 0, "magnetic_order": "antiferromagnetic"}, "run_times": {"this_property": ["Our DFT code, r²SCAN single point with Bader charges (10 atoms, 576 k-points, spin-polarised): 33 s on 16 vCPUs (AMD EPYC)."]}}